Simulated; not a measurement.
{"formula": "Sr2MnAs2", "space_group": "Cmc2_1", "property": "relaxed structure and formation energy", "method": {"name": "r²SCAN+rVV10", "program": "dft"}, "notes": ["A learned potential took the relaxation's first steps, and DFT finished it. No distortion of lower symmetry was looked for, except any that an order of spins or orbitals brings, so the crystal may be unstable against one.", "The hull is built from a list of measured and predicted phases of these elements, in the same method. Most of those were relaxed by a learned potential and then loosely by DFT, which in a few left the potential's cell as it was.", "In our tests the cohesive energies of 22 transition metals missed by 0.4 eV per atom on average, and a compound carries its elements' errors in proportion.", "A label such as Sr1 counts that element's sites, in the structure's order.", "Its gap is called direct or indirect in the zone of the magnetic cell, which is twice as large as the crystal's primitive cell and folds its bands.", "Without a U, the gap in r²SCAN+rVV10 of a compound with moments on an open d shell can be several times too narrow.", "r²SCAN+rVV10 can choose the wrong magnetic order, or give one to a crystal that really has none."], "values": {"formation_energy_eV_per_atom": -1.157, "energy_above_hull_meV_per_atom": 30, "cohesive_energy_eV_per_atom": 3.85, "band_gap_eV": 1.27, "gap_is_direct": false, "least_direct_gap_eV": 1.45, "density_g_per_cm3": 4.59, "volume_Å3_per_atom": 27.52, "magnetic_order": "antiferromagnetic", "kind_of_order_is_decided_in_this_method": true, "net_moment_μB_per_formula_unit": 0.0, "dimensions_of_bonding": 3, "is_polar": true, "nearest_neighbours_Å": {"Mn–As": 2.57, "Sr–As": 3.02}, "neighbours": {"Sr1": "5 As (1 at 3.02, 2 at 3.11 and 2 at 3.18 Å) and 2 Mn at 3.23 Å [1 more As at 3.73 Å]", "Sr2": "5 As (1 at 3.06, 2 at 3.14 and 2 at 3.26 Å) [distorted SrAs₅ square pyramid]", "Mn": "4 As (2 at 2.57, 1 at 2.70 and 1 at 2.77 Å) and 2 Sr at 3.23 Å [MnAs₄ tetrahedron, angles 104 to 117°]", "As1": "2 Mn at 2.57 Å (117° apart) and 4 Sr (1 at 3.02, 1 at 3.06 and 2 at 3.14 Å)", "As2": "2 Mn at 2.70 and 2.77 Å (127° apart) and 6 Sr (2 at 3.11, 2 at 3.18 and 2 at 3.26 Å)"}, "shortest_distances_of_other_pairs_Å": {"Sr–Sr": 3.77}, "lowest_mixture_of_other_formulas": [{"formula": "Sr14MnAs11", "space_group": "Iba2", "share_of_atoms": 0.612, "formation_energy_eV_per_atom": -1.337, "structure_is_from": "the Materials Project"}, {"formula": "SrMn2As2", "space_group": "I4/mmm", "share_of_atoms": 0.353, "formation_energy_eV_per_atom": -0.928, "structure_is_by_analogy": true}, {"formula": "Mn", "share_of_atoms": 0.035}], "energy_above_that_mixture_meV_per_atom": -12}, "structure": {"cell": {"a": 4.381, "b": 16.421, "c": 7.649}, "sites": [["Sr", "4a", 0, 0.0361, 0], ["Sr", "4a", 0, 0.2063, 0.331], ["Mn", "4a", 0, 0.4076, 0.1433], ["As", "4a", 0, 0.1663, 0.7215], ["As", "4a", 0, 0.44, 0.7976]], "relaxed_in": "r²SCAN+rVV10", "before_relaxation": {"source": "a calculated one from the Alexandria database", "space_group": "Cmc2_1", "cell": {"a": 4.425, "b": 16.509, "c": 7.739}, "sites": [["Sr", "4a", 0, 0.0359, 0], ["Sr", "4a", 0, 0.2074, 0.3347], ["Mn", "4a", 0, 0.4083, 0.1439], ["As", "4a", 0, 0.1657, 0.7209], ["As", "4a", 0, 0.4394, 0.7981]]}}, "notes_on_the_results": {"notes": ["Through its 5 As, Sr1 shares edges with 6 Sr and 4 Mn, and corners with 11 Sr (Sr–As–Sr 106 to 147°) and 2 Mn. Through its 5 As, Sr2 shares edges with 4 Sr and 3 Mn, and corners with 11 Sr (Sr–As–Sr 97 to 147°) and 4 Mn. Through its 4 As, Mn shares edges with 7 Sr, and corners with 6 Sr and 4 Mn (Mn–As–Mn 117 to 127°).", "The formation energy is relative to fcc Sr (ferromagnetic in r²SCAN+rVV10, unlike the real metal; the moments lower that metal by about 8 meV per Sr atom), antiferromagnetic δ-Mn (lower in r²SCAN+rVV10 than its usual form) and grey As.", "The crystal lies 30 meV per atom above another structure of this formula, one from Alexandria in space group Ibam. That structure has a formation energy of −1.187 eV per atom and 26.9 Å³ per atom, and is listed with 10 atoms in its primitive cell. On its own mesh of k-points, that structure's gap is 1.3 eV in r²SCAN+rVV10 (a full calculation may find another magnetic order, and a gap that differs by about 1 eV)."], "on_the_method": {"known_error": "On compounds with a large volume per atom in our tests, it missed measured formation enthalpies by 0.06 eV per atom and volumes by 1.7% on average. Its competing phases and elements may have used any of our builds. Put on one zero, their energies agreed within 0.13 meV per atom in nine of ten, but about one magnetic run in fifty ended in another state."}}, "run_times": {"relaxation_and_ground_state": ["The learned potential PET-OMat, first guess at the structure, which DFT may not use (10 atoms): 10 s on 4 vCPUs (AMD EPYC).", "r²SCAN+rVV10 single point, 2 runs (10 atoms, spin-polarised): 19 s (45 k-points) and 23 s (80 k-points, light settings) on 4 vCPUs (AMD EPYC).", "r²SCAN+rVV10 single point, 10 runs (spin-polarised): from 9 s (10 atoms, 80 k-points, light settings) to 29 s (20 atoms, 80 k-points) on 16 vCPUs (AMD EPYC), summing to 2.5 min.", "r²SCAN+rVV10 relaxation, 2 runs (spin-polarised, 5 steps): 20 s (10 atoms, 80 k-points) and 27 s (20 atoms, 3×3×3 k-mesh) on 16 vCPUs (AMD EPYC).", "r²SCAN+rVV10 single point with band energies, 2 runs (20 atoms, 80 k-points, spin-polarised): 49 s (bands at 32 k-points) and 87 s (bands at 69 k-points) on 16 vCPUs (AMD EPYC).", "Together these used 92 vCPU-minutes."]}}